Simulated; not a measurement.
{"formula": "PaOCl", "space_group": "R-3m", "property": "orbital make-up of the electronic states", "method": {"name": "r²SCAN+rVV10, with Löwdin's projections of the states", "program": "our DFT code", "known_error": "In our tests on 61 crystals, our DFT code and VASP agreed within 0.05 eV on a centre and 1 point on a share nine times in ten, but another choice of orbitals often changes a share by 10 to 60% of itself, and typically moves a centre by 0.1 eV, or by 0.3 for an early metal's d and 0.7 for a metal's p."}, "notes": ["Our DFT code projects the states on free atoms' orbitals, made orthogonal by Löwdin's method, and our own script averages over energy, so counts and shares are approximate.", "A shell's centre is the mean energy of the middle 80% of its filled states, over all its element's atoms, and its marks are the means around their 10% and 90% points. Its count includes its share of the bonds, so a formally empty shell has one too.", "What a shell has below the lowest energy that is counted, as in the 2s bands of N, O and F, is left out, so its count can be short.", "Energies are from the valence-band top, and states are counted down to −12 eV. A shell may have gaps between its marks, so its centre is a mean and needn't be a level. Weight in a distant band can pull a mark far out, and the centre too.", "In reality the 5f states of Pa are much changed by spin–orbit coupling and by correlation, which are left out, so their figures are only a rough guide.", "The shares of the highest filled and the lowest empty state are means over any states that are degenerate with them. Those within 0.3 eV can differ, since a flatter band nearby can outweigh that state.", "The rest of the states lies in shells that aren't named, such as most elements' outer s, or in no orbital, as between the atoms. Most metals' empty p shells aren't projected on, so their neighbours' counts and shares take in part of that weight.", "The d shell of Pa is wide enough to take in part of the neighbours' states, so its weight in the filled states can be too high.", "The remaining notes are on the crystal's structure and ground state.", "Few compounds of Pa have been made, so a missing competing phase is likelier than usual.", "A partly filled 5f shell has several states in r²SCAN, and a calculation can end in one that is up to 0.1 eV per atom above the lowest, with another gap and another ranking of the magnetic orders.", "r²SCAN puts the filled 5f levels of protactinium too high and the empty ones too low, so the real gap may be much wider than r²SCAN's, as it was by 1.5 to 2 eV in our tests of three dioxides.", "The ground state's two gaps alone don't show whether spin–orbit coupling has inverted the bands.", "r²SCAN+rVV10 can choose the wrong magnetic order, or give one to a crystal that really has none."], "caution": "The crystal's structure or ground state is in some doubt; see the notes after the results.", "values": {"filled_shells": {"Pa 6d": {"electrons_per_atom": 1.7, "centre_eV": -5.31, "lower_mark_eV": -7.6, "upper_mark_eV": -0.6}, "Pa 5f": {"electrons_per_atom": 1.8, "centre_eV": -1.55, "lower_mark_eV": -6.5, "upper_mark_eV": -0.1}, "O 2p": {"electrons_per_atom": 4.5, "centre_eV": -6.59, "lower_mark_eV": -7.6, "upper_mark_eV": -5.2}, "Cl 3p": {"electrons_per_atom": 5.3, "centre_eV": -5.57, "lower_mark_eV": -6.8, "upper_mark_eV": -5.0}}, "shares_within_0.3_eV_of_the_valence_band_top_percent": {"Pa 5f": 87, "Pa 6d": 9, "Cl 3p": 2, "O 2p": 1, "the rest": 1}, "shares_within_0.3_eV_of_the_conduction_band_bottom_percent": {"Pa 5f": 86, "Pa 6d": 9, "Cl 3p": 2, "O 2p": 1, "the rest": 2}, "shares_of_the_highest_filled_state_percent": {"Pa 5f": 79, "Pa 6d": 15, "Cl 3p": 3, "O 2p": 1, "the rest": 1}, "shares_of_the_lowest_empty_state_percent": {"Pa 5f": 90, "Pa 6d": 6, "O 2p": 1, "Cl 3p": 1, "the rest": 2}}, "structure": {"cell": {"a": 3.915, "c": 28.01}, "sites": [["Pa", "6c", 0, 0, 0.215], ["O", "6c", 0, 0, 0.1298], ["Cl", "6c", 0, 0, 0.3846]], "relaxed_in": "r²SCAN+rVV10", "starting_structure": "a calculated one from the Alexandria database"}, "ground_state": {"method": "r²SCAN+rVV10", "program": "our DFT code", "energy_above_hull_meV_per_atom": 34, "magnetic_order": "antiferromagnetic"}, "notes_on_the_results": {"notes": ["The remaining notes are on the crystal's structure and ground state.", "Learned potentials relaxed some other structures of this formula and put them higher, and DFT didn't calculate them, so one may still be lower.", "The ground state's moments on protactinium are the spins alone, without the orbital moments that spin–orbit coupling brings. The real moments on protactinium, and their order, may be quite different, or they may vanish.", "In its magnetic order, a distortion strains the crystal by up to 0.5% and shifts atoms by up to 0.06 Å, which is averaged out in the structure that is given."]}, "run_times": {"this_property": ["Our DFT code, r²SCAN+rVV10 single point with density of states (24 atoms, 72 k-points, 420-point k-mesh for the density of states, spin-polarised): 2.5 min on 16 vCPUs (Intel Xeon)."]}}